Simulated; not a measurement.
{"fragment": "SiF4", "formula": "SiF4", "face": "δ-Ni₂Si(100)", "about": "Part of a network of reactions for the thermal atomic layer deposition of Ni2Si on itself. The slab was cut from the crystal at rev-vdW-DF2's lattice (a = 5.016, b = 3.715, c = 7.040 Å), and is 6.9 Å thick, with its lowest 44% of atoms held and Ni outermost. In rev-vdW-DF2 it had the lowest surface energy, by only 1 to 3%, of 57 endings of 9 low-index faces that aren't polar, each in its smallest cell, at chemical potentials midway between those of the film's equilibria with its two neighbouring solids. In rev-vdW-DF2's tests of this slab with Cl, CO and an adatom, a finer k-mesh than the energies' moved an energy of adsorption by up to 0.007 eV (0.5%), a wider cell (where the site was the same) by 0.009 eV (0.7%), and more held layers by 0.07 eV (5.0%), where the percentages are of those energies' mean size. The film is taken to be this form of the crystal, though it may grow in another, or be amorphous.", "method": "Plane-wave PAW DFT. rev-vdW-DF2 made the structures and vibrations, from starts that learned potentials proposed, and r²SCAN+rVV10, optB88-vdW and RPBE are single points on those structures. optB88-vdW is close kin to rev-vdW-DF2, so their agreement shows little, and RPBE has no dispersion, so it binds large fragments too weakly. A star marks what is adsorbed. Each fragment is alone in its cell on a clean face, where a film that grows is crowded and rough. Energies are electronic, with no zero-point energy unless they say so. The slab is Ni48Si24, with its lowest 32 atoms held, in a cell of 1.05 nm² by 25 Å, with a dipole correction. Its k-mesh is 2×2 shifted for structures and 3×3 for energies, which are extrapolated from a Gaussian smearing of 0.2 eV. Each energy had a search for lower electronic states. rev-vdW-DF2's also tested for a magnet, and the other methods have spin only where it found one. Free molecules and solids were relaxed in rev-vdW-DF2 too, in cells and meshes of their own, and each method has one cutoff for them and the slab. Atoms count as bonded within 1.22 times the sum of their covalent radii plus 0.1 Å, and hollows of different stacking aren't told apart. Wavenumbers are with the slab held still, so by the reduced mass the stretch of a bond to one of its atoms is too low, by up to about half where that atom is much the lighter.", "search": "The learned potential PET-MAD relaxed 112 starts, which were made by bringing the free molecule down onto the face, so a form that lies behind a barrier isn't among them. It then tried 96 changes to the lowest. Another learned potential relaxed 144 more starts. DFT relaxed 5 of the proposed structures.", "known_errors": ["Against 9 binding energies of H, O and small molecules on Ru, Rh and Ir, derived from measurements, the mean absolute error was 0.33 eV (29% of the mean size) in rev-vdW-DF2, 0.49 (43%) in r²SCAN+rVV10, 0.33 (29%) in optB88-vdW and 0.29 (25%) in RPBE. In rev-vdW-DF2, all of them were too strong. RPBE's error is mostly that of NH₃ and two alkanes, which it binds too weakly or not at all. In rev-vdW-DF2, 7 differences between them of over 0.2 eV (0.61 on average) were 25% off, and 100% had the right sign. So rev-vdW-DF2 missed our pass mark (0.2 eV and 25%, with differences under 50% off and 85% right in sign). Trends between faces are barely tested. No measured case had a halogen, a precursor or a large ligand, or was on Mo or a compound.", "A random 75 early fragments were searched again, about three times as hard and from another seed. In rev-vdW-DF2 that found a state over 0.1 eV lower (3% of a mean formation energy) in 6 of them, by at most 0.8 eV. The larger ones among them had had about 50 to 65 starts on PET-MAD, where later ones have 112."], "adsorption_energy_eV": {"reaction": "SiF4(g) → SiF4*", "rev-vdW-DF2": -0.26, "r²SCAN+rVV10": -0.39, "optB88-vdW": -0.34, "RPBE": 0.12, "range": "0.51 eV, 184% of their mean size (0.13 eV without RPBE)", "signs": "differ, but only by RPBE's"}, "formation_energy_eV": {"reaction": "4 HF(g) + SiH4(g) → SiF4* + 4 H2(g)", "rev-vdW-DF2": -5.41, "r²SCAN+rVV10": -5.93, "optB88-vdW": -5.69, "RPBE": -4.51, "range": "1.42 eV, 26% of their mean size (0.52 eV without RPBE)", "signs": "agree"}, "desorption": {"about": "Whole, by detailed balance with an ideal gas, assuming that every collision sticks with no barrier, on 15 sites a nm². It may react sooner. The adsorbate's atoms vibrate harmonically on a rigid slab, with imaginary modes and those under 50 cm⁻¹ raised to that, which understates the entropy of what is loosely bound.", "°C": [200, 300, 400], "rev-vdW-DF2_zero_point_change_on_adsorbing_eV": 0.01, "free_energy_of_adsorption_at_10_Pa_eV": {"rev-vdW-DF2": [0.82, 1.03, 1.23], "r²SCAN+rVV10": [0.68, 0.89, 1.1], "optB88-vdW": [0.74, 0.95, 1.15]}, "log10_rate_constant_per_s": {"rev-vdW-DF2": [12.6, 12.9, 13.0], "r²SCAN+rVV10": [11.2, 11.7, 12.0], "optB88-vdW": [11.8, 12.2, 12.5], "range": [1.4, 1.2, 1.0]}, "unbound_at_this_structure_or_too_weakly_bound_for_a_rate_in": ["RPBE"]}, "in_rev-vdW-DF2": {"bonded": "no bond to the slab", "bonds_to_the_slab_Å": "none, and the nearest contact is 2.70 Å", "own_bonds_Å": {"F1–Si2": 1.57, "Si2–F3": 1.58, "Si2–F4": 1.58, "Si2–F5": 1.57}, "bader_charge_e": -0.06, "bader_charges_e": {"F1": -0.84, "Si2": 3.31, "F3": -0.85, "F4": -0.85, "F5": -0.83}, "work_function_eV": {"clean": 4.95, "with_it": 4.75}, "largest_move_of_a_slab_atom_Å": 0.03, "wavenumbers_cm-1": "16 21 36 39 53 54 247 248 349 361 363 745 947 970 989", "poses_and_their_eV_above_it_on_the_structures_mesh": [["no bond to the slab", 0.0], ["no bond to the slab", 0.02]], "structure_Å": "F1 0.00 0.00 2.54; Si2 1.00 1.06 3.12; F3 2.47 0.74 2.63; F4 0.60 2.51 2.64; F5 0.97 1.02 4.69"}, "run_times": ["a search for a fragment's poses with the learned potential PET-MAD (77 atoms): 934 s on 16 vCPUs (Intel Xeon).", "relaxations with a learned potential, and not DFT (77 atoms): 19 s on one shared H100.", "rev-vdW-DF2 relaxation of a slab, 6 runs (72 to 77 atoms): 23 to 179 s each on 16 vCPUs (AMD EPYC).", "rev-vdW-DF2 single point on a slab, with a search for lower electronic states, 3 runs (72 to 77 atoms): 17 to 367 s each on 16 vCPUs (AMD EPYC, Intel Xeon).", "r²SCAN+rVV10 single point on a slab, with a search for lower electronic states, 2 runs (72 to 77 atoms): 100 to 134 s each on 16 vCPUs (AMD EPYC).", "optB88-vdW single point on a slab, with a search for lower electronic states, 2 runs (72 to 77 atoms): 37 to 55 s each on 16 vCPUs (AMD EPYC).", "RPBE single point on a slab, with a search for lower electronic states, 2 runs (72 to 77 atoms): 30 to 34 s each on 16 vCPUs (AMD EPYC).", "rev-vdW-DF2 force constants of an adsorbate by finite differences in the DFT code (77 atoms): 432 s on 16 vCPUs (AMD EPYC)."]}